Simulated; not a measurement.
{"formula": "C8H10O5", "space_group": "P2_1", "property": "Bader charges", "method": {"name": "r²SCAN+rVV10, with Bader's analysis of the density", "program": "our DFT code", "known_error": "In our tests on over 100 crystals, our DFT code's and VASP's mean charges of an element differed by 0.01 e in the median, and by about 0.3 e at most, in perchlorates, where our DFT code's match a calculation with all the electrons."}, "notes": ["Sites are numbered by element in the order of the structure's list, and are given only where an element's atoms differ by 0.05 e or more.", "A Bader charge is not an oxidation state: in a salt it's usually smaller, and in an alloy it also counts how the atoms share the space.", "Our own script averages the atoms' charges, and gives any maximum of the density on a bond between two like atoms of a non-metal or metalloid to those atoms.", "The remaining notes are on the crystal's structure and ground state.", "In a crystal of molecules, the gap in r²SCAN+rVV10 was typically 35 to 45% narrower than by G₀W₀ in our tests."], "structure": {"cell": {"a": 8.519, "b": 4.444, "c": 10.851, "beta": 112.73}, "sites": [["C", "2a", 0.0001, 0, 0.1738], ["C", "2a", 0.0128, 0.5883, 0.6971], ["C", "2a", 0.1573, 0.4268, 0.9393], ["C", "2a", 0.1514, 0.4172, 0.6701], ["C", "2a", 0.3164, 0.416, 0.9165], ["C", "2a", 0.3147, 0.4047, 0.7925], ["C", "2a", 0.4047, 0.5354, 0.3449], ["C", "2a", 0.4759, 0.3312, 0.7775], ["H", "2a", 0.0465, 0.8275, 0.7076], ["H", "2a", 0.1041, 0.0996, 0.1538], ["H", "2a", 0.1062, 0.1867, 0.641], ["H", "2a", 0.1514, 0.8892, 0.4683], ["H", "2a", 0.1639, 0.4726, 0.039], ["H", "2a", 0.1823, 0.3819, 0.503], ["H", "2a", 0.3397, 0.3762, 0.2651], ["H", "2a", 0.3192, 0.7184, 0.3442], ["H", "2a", 0.4357, 0.3961, 1.0021], ["H", "2a", 0.4521, 0.4203, 0.4407], ["O", "2a", 0.0346, 0.1937, 0.8684], ["O", "2a", 0.1484, 0.0648, 0.4125], ["O", "2a", 0.1749, 0.5522, 0.5592], ["O", "2a", 0.3828, 0.9073, 0.1465], ["O", "2a", 0.4467, 0.1515, 0.6715]], "relaxed_in": "r²SCAN+rVV10", "starting_structure": "a measured one from the Crystallography Open Database"}, "values": {"mean_charges_e": {"C": 0.48, "H": 0.19, "O": -1.14}, "charges_of_unlike_sites_e": {"C1": 0.4, "C2": 0.52, "C3": 0.37, "C4": 0.53, "C5": 0.0, "C6": -0.04, "C7": 0.41, "C8": 1.63, "H1": 0.06, "H2": 0.1, "H3": 0.05, "H4": 0.64, "H5": 0.11, "H6": 0.64, "H7": 0.06, "H8": 0.08, "H9": 0.09, "H10": 0.06, "O1": -0.96, "O2": -1.18, "O3": -1.19, "O4": -1.23, "O5": -1.14}, "mean_basin_volumes_Å3": {"C": 8.1, "H": 4.9, "O": 15.2}}, "ground_state": {"method": "r²SCAN+rVV10", "program": "our DFT code", "energy_above_hull_meV_per_atom": 297, "magnetic_order": "none"}, "notes_on_the_results": {"notes": ["The remaining notes are on the crystal's structure and ground state.", "Its volume ends 6% smaller than in the measured structure from which it began. The calculation leaves out thermal and zero-point expansion."]}, "run_times": {"this_property": ["Our DFT code, r²SCAN+rVV10 single point with Bader charges (46 atoms, 120 k-points): 30 s on 16 vCPUs (AMD EPYC)."]}}